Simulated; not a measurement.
{"material": "amorphous Al₀.₇Zr₀.₃O₁N₀.₄₃ on GaN", "family": "amorphous insulators on GaN and silicon carbide", "design": {"channel": "GaN", "host": "Al", "guest": "Zr", "share": 0.3, "nitrogen": 0.3}, "what": "one periodic stack of amorphous Al₀.₇Zr₀.₃O₁N₀.₄₃ and GaN(0001), with two interfaces", "formula": "Al37Ga120Zr16H18N145O59", "method": "Quenched from the melt with the learned potential PET-MAD, and partly relaxed in r²SCAN with the channel's inner planes held. The barriers use this stack's line-up, HSE06 edges for the channel, and dielectric-dependent PBE0 edges for the vibrating glass. The channel is two mirrored halves, whose backs are capped with hydrogen and face each other across a gap.", "check_against_measurements": {"summary": "Barriers for holes were compared with 18 photoemission values from three groups, mostly of simple oxides on GaN. A change of insulator within one group's values was 0.63 eV off, against 1.03 eV for predicting no change, but among the metal oxides alone it was hardly better than predicting no change. Barriers for electrons failed the same check (1.6 eV off, no better than no change), and oxynitrides, the interface's own dipole and the other properties are unchecked.", "properties": {"barrier for holes": {"bar": "missed, with an error in a change of 0.63 eV, where 0.5 was allowed and predicting no change gives 1.03", "least_change_taken_as_resolved": "0.65 eV"}}, "failed": {"barrier for electrons": "an error in a change of 1.63 eV, against a bar of 0.50 and 1.60 for predicting no change"}}, "known_limit": "Against 12 measured cases on GaN and SiC, ten of this method's conduction edges were within about 0.8 eV, as often high as low. MgO's was about 3 eV too low, and that of an oxide of Al and Ti 1.5 eV too high. So a change in the barrier for electrons between insulators was no better than predicting none.", "caveats": ["By our own rule, a cell is partly crystallised if its cations' strongest Bragg peak is over half a perfect crystal's. Glassy ones have 0.15 to 0.4 of it, and some lie between.", "The hybrid's gaps of these glasses can miss those of real films by about 2 eV either way. Silica's is 9.9 eV against a measured 8.9 (Afanas'ev and Stesmans, 2000), and MgO's barriers on GaN are 2.3 eV for holes and 0.1 for electrons, against a measured 1.2 and 2.8 (Supardan and colleagues, 2019)."], "against_photoemission": "This very pair wasn't compared. In the check's Al₂O₃ on GaN, the insulator's conduction edge over the channel's valence edge is 0.13 eV above the median of 3 series of measurements (whose values span 0.8 eV), and the barrier for holes is within 0.1 eV of the median of 2 series of measurements (whose values span 0.8 eV). Nitrogen moves the valence edge, and this design may miss by another amount.", "quench_ps": 13.8, "partly_crystallised": false, "strongest_bragg_peak_of_the_cations": 0.227, "barriers_ev": {"electrons": 1.878, "holes": -0.034}, "r2scan_gap_at_one_k_point_ev": 1.413, "largest_force_left_ev_angstrom": 0.033, "structure_from_learned_potential": {"lattice_angstrom": [[9.567, 5.524, 0.0], [-9.567, 5.524, 0.0], [0.0, 0.0, 46.537]], "sites_fractional": [["Ga", 0.0054, 0.506, 0.6026], ["Ga", 0.1579, 0.8335, 0.6079], ["Ga", 0.0022, 0.0069, 0.6019], ["Ga", 0.1659, 0.3391, 0.5988], ["Ga", 0.3331, 0.6775, 0.6066], ["Ga", 0.3279, 0.1752, 0.6013], ["Ga", 0.5004, 0.5155, 0.6005], ["Ga", 0.6765, 0.8481, 0.6052], ["Ga", 0.4996, 0.0058, 0.6031], ["Ga", 0.6614, 0.3392, 0.6012], ["Ga", 0.8337, 0.6703, 0.6013], ["Ga", 0.8348, 0.1767, 0.599], ["N", 0.1691, 0.676, 0.5903], ["N", 0.329, 0.0029, 0.592], ["N", 0.1646, 0.1713, 0.5871], ["N", 0.3332, 0.5124, 0.5888], ["N", 0.5031, 0.8402, 0.5911], ["N", 0.4961, 0.3428, 0.5884], ["N", 0.6719, 0.6803, 0.5885], ["N", 0.8361, 0.0087, 0.5884], ["N", 0.6614, 0.1721, 0.5884], ["N", 0.8344, 0.5015, 0.5893], ["N", 0.0003, 0.8374, 0.5895], ["N", 0.0, 0.3408, 0.5869], ["Ga", 0.1679, 0.6685, 0.5481], ["Ga", 0.3319, 0.9991, 0.5482], ["Ga", 0.1661, 0.1666, 0.5459], ["Ga", 0.3338, 0.5027, 0.5469], ["Ga", 0.5003, 0.8333, 0.5482], ["Ga", 0.4993, 0.3345, 0.5465], ["Ga", 0.668, 0.6693, 0.5468], ["Ga", 0.8333, 0.9998, 0.5468], ["Ga", 0.6651, 0.1668, 0.5464], ["Ga", 0.8342, 0.5, 0.547], ["Ga", 0.0012, 0.8338, 0.5474], ["Ga", 1.0, 0.3347, 0.5458], ["N", 0.0, 0.5, 0.5333], ["N", 0.1667, 0.8333, 0.5333], ["N", 0.0, 0.0, 0.5333], ["N", 0.1667, 0.3333, 0.5333], ["N", 0.3333, 0.6667, 0.5333], ["N", 0.3333, 0.1667, 0.5333], ["N", 0.5, 0.5, 0.5333], ["N", 0.6667, 0.8333, 0.5333], ["N", 0.5, 0.0, 0.5333], ["N", 0.6667, 0.3333, 0.5333], ["N", 0.8333, 0.6667, 0.5333], ["N", 0.8333, 0.1667, 0.5333], ["Ga", 0.0, 0.5, 0.4913], ["Ga", 0.1667, 0.8333, 0.4913], ["Ga", 0.0, 0.0, 0.4913], ["Ga", 0.1667, 0.3333, 0.4913], ["Ga", 0.3333, 0.6667, 0.4913], ["Ga", 0.3333, 0.1667, 0.4913], ["Ga", 0.5, 0.5, 0.4913], ["Ga", 0.6667, 0.8333, 0.4913], ["Ga", 0.5, 0.0, 0.4913], ["Ga", 0.6667, 0.3333, 0.4913], ["Ga", 0.8333, 0.6667, 0.4913], ["Ga", 0.8333, 0.1667, 0.4913], ["N", 0.1667, 0.6667, 0.4775], ["N", 0.3333, 1.0, 0.4775], ["N", 0.1667, 0.1667, 0.4775], ["N", 0.3333, 0.5, 0.4775], ["N", 0.5, 0.8333, 0.4775], ["N", 0.5, 0.3333, 0.4775], ["N", 0.6667, 0.6667, 0.4775], ["N", 0.8333, 1.0, 0.4775], ["N", 0.6667, 0.1667, 0.4775], ["N", 0.8333, 0.5, 0.4775], ["N", 0.0, 0.8333, 0.4775], ["N", 1.0, 0.3333, 0.4775], ["Ga", 0.1667, 0.6667, 0.4355], ["Ga", 0.3333, 1.0, 0.4355], ["Ga", 0.1667, 0.1667, 0.4355], ["Ga", 0.3333, 0.5, 0.4355], ["Ga", 0.5, 0.8333, 0.4355], ["Ga", 0.5, 0.3333, 0.4355], ["Ga", 0.6667, 0.6667, 0.4355], ["Ga", 0.8333, 1.0, 0.4355], ["Ga", 0.6667, 0.1667, 0.4355], ["Ga", 0.8333, 0.5, 0.4355], ["Ga", 0.0, 0.8333, 0.4355], ["Ga", 1.0, 0.3333, 0.4355], ["N", 0.0, 0.5, 0.4217], ["N", 0.1667, 0.8333, 0.4217], ["N", 0.0, 0.0, 0.4217], ["N", 0.1667, 0.3333, 0.4217], ["N", 0.3333, 0.6667, 0.4217], ["N", 0.3333, 0.1667, 0.4217], ["N", 0.5, 0.5, 0.4217], ["N", 0.6667, 0.8333, 0.4217], ["N", 0.5, 0.0, 0.4217], ["N", 0.6667, 0.3333, 0.4217], ["N", 0.8333, 0.6667, 0.4217], ["N", 0.8333, 0.1667, 0.4217], ["Ga", 0.0, 0.5, 0.3797], ["Ga", 0.1667, 0.8333, 0.3797], ["Ga", 0.0, 0.0, 0.3797], ["Ga", 0.1667, 0.3333, 0.3797], ["Ga", 0.3333, 0.6667, 0.3797], ["Ga", 0.3333, 0.1667, 0.3797], ["Ga", 0.5, 0.5, 0.3797], ["Ga", 0.6667, 0.8333, 0.3797], ["Ga", 0.5, 0.0, 0.3797], ["Ga", 0.6667, 0.3333, 0.3797], ["Ga", 0.8333, 0.6667, 0.3797], ["Ga", 0.8333, 0.1667, 0.3797], ["N", 0.1667, 0.6667, 0.3659], ["N", 0.3333, 1.0, 0.3659], ["N", 0.1667, 0.1667, 0.3659], ["N", 0.3333, 0.5, 0.3659], ["N", 0.5, 0.8333, 0.3659], ["N", 0.5, 0.3333, 0.3659], ["N", 0.6667, 0.6667, 0.3659], ["N", 0.8333, 1.0, 0.3659], ["N", 0.6667, 0.1667, 0.3659], ["N", 0.8333, 0.5, 0.3659], ["N", 0.0, 0.8333, 0.3659], ["N", 1.0, 0.3333, 0.3659], ["H", 0.3333, 1.0, 0.344], ["H", 0.1667, 0.1667, 0.344], ["H", 0.3333, 0.5, 0.344], ["H", 0.5, 0.8333, 0.344], ["H", 0.6667, 0.6667, 0.344], ["H", 0.6667, 0.1667, 0.344], ["H", 0.8333, 0.5, 0.344], ["H", 0.0, 0.8333, 0.344], ["H", 1.0, 0.3333, 0.344], ["Ga", 0.0076, 0.5007, 0.9991], ["Ga", 0.1789, 0.8308, 0.9993], ["Ga", 0.0006, 0.9922, 0.0014], ["Ga", 0.1666, 0.3306, 0.002], ["Ga", 0.3401, 0.6678, 0.998], ["Ga", 0.3306, 0.1588, 0.999], ["Ga", 0.4949, 0.4904, 0.9994], ["Ga", 0.6638, 0.8236, 0.0005], ["Ga", 0.5075, 0.002, 0.998], ["Ga", 0.6741, 0.3325, 0.9991], ["Ga", 0.8359, 0.6583, 0.0018], ["Ga", 0.835, 0.163, 0.0031], ["N", 0.1746, 0.6653, 0.0145], ["N", 0.3421, 0.0022, 0.0136], ["N", 0.1668, 0.1617, 0.0144], ["N", 0.3338, 0.4977, 0.0138], ["N", 0.5048, 0.8353, 0.0132], ["N", 0.5014, 0.3267, 0.0114], ["N", 0.6649, 0.6566, 0.0138], ["N", 0.8321, 0.992, 0.014], ["N", 0.6699, 0.1664, 0.0138], ["N", 0.8365, 0.4948, 0.0145], ["N", 0.0049, 0.8276, 0.0136], ["N", 0.0013, 0.331, 0.0145], ["Ga", 0.168, 0.6666, 0.0556], ["Ga", 0.3347, 0.0004, 0.0555], ["Ga", 0.1671, 0.1661, 0.0562], ["Ga", 0.3336, 0.5009, 0.0558], ["Ga", 0.4999, 0.8337, 0.0554], ["Ga", 0.5002, 0.3324, 0.055], ["Ga", 0.6661, 0.6651, 0.0559], ["Ga", 0.8329, 0.9984, 0.0562], ["Ga", 0.666, 0.1664, 0.0559], ["Ga", 0.834, 0.4989, 0.056], ["Ga", 0.0014, 0.8324, 0.0558], ["Ga", 0.0006, 0.3342, 0.0563], ["N", 0.0, 0.5, 0.0696], ["N", 0.1667, 0.8333, 0.0696], ["N", 0.0, 0.0, 0.0696], ["N", 0.1667, 0.3333, 0.0696], ["N", 0.3333, 0.6667, 0.0696], ["N", 0.3333, 0.1667, 0.0696], ["N", 0.5, 0.5, 0.0696], ["N", 0.6667, 0.8333, 0.0696], ["N", 0.5, 0.0, 0.0696], ["N", 0.6667, 0.3333, 0.0696], ["N", 0.8333, 0.6667, 0.0696], ["N", 0.8333, 0.1667, 0.0696], ["Ga", 0.0, 0.5, 0.1116], ["Ga", 0.1667, 0.8333, 0.1116], ["Ga", 0.0, 0.0, 0.1116], ["Ga", 0.1667, 0.3333, 0.1116], ["Ga", 0.3333, 0.6667, 0.1116], ["Ga", 0.3333, 0.1667, 0.1116], ["Ga", 0.5, 0.5, 0.1116], ["Ga", 0.6667, 0.8333, 0.1116], ["Ga", 0.5, 0.0, 0.1116], ["Ga", 0.6667, 0.3333, 0.1116], ["Ga", 0.8333, 0.6667, 0.1116], ["Ga", 0.8333, 0.1667, 0.1116], ["N", 0.1667, 0.6667, 0.1254], ["N", 0.3333, 1.0, 0.1254], ["N", 0.1667, 0.1667, 0.1254], ["N", 0.3333, 0.5, 0.1254], ["N", 0.5, 0.8333, 0.1254], ["N", 0.5, 0.3333, 0.1254], ["N", 0.6667, 0.6667, 0.1254], ["N", 0.8333, 1.0, 0.1254], ["N", 0.6667, 0.1667, 0.1254], ["N", 0.8333, 0.5, 0.1254], ["N", 0.0, 0.8333, 0.1254], ["N", 1.0, 0.3333, 0.1254], ["Ga", 0.1667, 0.6667, 0.1674], ["Ga", 0.3333, 1.0, 0.1674], ["Ga", 0.1667, 0.1667, 0.1674], ["Ga", 0.3333, 0.5, 0.1674], ["Ga", 0.5, 0.8333, 0.1674], ["Ga", 0.5, 0.3333, 0.1674], ["Ga", 0.6667, 0.6667, 0.1674], ["Ga", 0.8333, 1.0, 0.1674], ["Ga", 0.6667, 0.1667, 0.1674], ["Ga", 0.8333, 0.5, 0.1674], ["Ga", 0.0, 0.8333, 0.1674], ["Ga", 1.0, 0.3333, 0.1674], ["N", 0.0, 0.5, 0.1812], ["N", 0.1667, 0.8333, 0.1812], ["N", 0.0, 0.0, 0.1812], ["N", 0.1667, 0.3333, 0.1812], ["N", 0.3333, 0.6667, 0.1812], ["N", 0.3333, 0.1667, 0.1812], ["N", 0.5, 0.5, 0.1812], ["N", 0.6667, 0.8333, 0.1812], ["N", 0.5, 0.0, 0.1812], ["N", 0.6667, 0.3333, 0.1812], ["N", 0.8333, 0.6667, 0.1812], ["N", 0.8333, 0.1667, 0.1812], ["Ga", 0.0, 0.5, 0.2232], ["Ga", 0.1667, 0.8333, 0.2232], ["Ga", 0.0, 0.0, 0.2232], ["Ga", 0.1667, 0.3333, 0.2232], ["Ga", 0.3333, 0.6667, 0.2232], ["Ga", 0.3333, 0.1667, 0.2232], ["Ga", 0.5, 0.5, 0.2232], ["Ga", 0.6667, 0.8333, 0.2232], ["Ga", 0.5, 0.0, 0.2232], ["Ga", 0.6667, 0.3333, 0.2232], ["Ga", 0.8333, 0.6667, 0.2232], ["Ga", 0.8333, 0.1667, 0.2232], ["N", 0.1667, 0.6667, 0.237], ["N", 0.3333, 1.0, 0.237], ["N", 0.1667, 0.1667, 0.237], ["N", 0.3333, 0.5, 0.237], ["N", 0.5, 0.8333, 0.237], ["N", 0.5, 0.3333, 0.237], ["N", 0.6667, 0.6667, 0.237], ["N", 0.8333, 1.0, 0.237], ["N", 0.6667, 0.1667, 0.237], ["N", 0.8333, 0.5, 0.237], ["N", 0.0, 0.8333, 0.237], ["N", 1.0, 0.3333, 0.237], ["H", 0.3333, 1.0, 0.2589], ["H", 0.1667, 0.1667, 0.2589], ["H", 0.3333, 0.5, 0.2589], ["H", 0.5, 0.8333, 0.2589], ["H", 0.6667, 0.6667, 0.2589], ["H", 0.6667, 0.1667, 0.2589], ["H", 0.8333, 0.5, 0.2589], ["H", 0.0, 0.8333, 0.2589], ["H", 1.0, 0.3333, 0.2589], ["Al", 0.7077, 0.5763, 0.7618], ["Al", 0.4107, 0.5092, 0.815], ["Al", 0.4908, 0.2948, 0.7767], ["O", 0.8139, 0.493, 0.8406], ["Al", 0.6374, 0.1327, 0.7165], ["N", 0.7658, 0.1327, 0.6925], ["O", 0.1852, 0.9478, 0.8079], ["O", 0.1919, 0.7002, 0.8303], ["O", 0.3213, 0.4567, 0.6778], ["O", 0.5557, 0.0428, 0.9583], ["N", 0.9843, 0.9776, 0.9586], ["O", 0.9903, 0.091, 0.6894], ["Zr", 0.6916, 0.5729, 0.8955], ["Al", 0.1497, 0.9645, 0.9465], ["Al", 0.4729, 0.2008, 0.8728], ["Al", 0.1815, 0.1651, 0.8763], ["Al", 0.4866, 0.6403, 0.9435], ["O", 0.2085, 0.7126, 0.9105], ["O", 0.5366, 0.5661, 0.6398], ["O", 0.3639, 0.8752, 0.7873], ["Zr", 0.0036, 0.5173, 0.8152], ["N", 0.7302, 0.6992, 0.8628], ["Al", 0.0329, 0.2965, 0.8349], ["N", 0.4564, 0.0665, 0.9001], ["Al", 0.9878, 0.1446, 0.952], ["O", 0.9991, 0.0234, 0.8748], ["Zr", 0.8957, 0.3414, 0.6704], ["O", 0.0688, 0.3766, 0.6875], ["Al", 0.9988, 0.855, 0.788], ["O", 0.5212, 0.9781, 0.7329], ["O", 0.0785, 0.8752, 0.9136], ["N", 0.9552, 0.2251, 0.7521], ["Zr", 0.7775, 0.651, 0.823], ["O", 0.6233, 0.51, 0.6909], ["Al", 0.5191, 0.7018, 0.6593], ["Al", 0.8248, 0.37, 0.8781], ["O", 0.5522, 0.1996, 0.799], ["O", 0.0143, 0.0165, 0.641], ["N", 0.5156, 0.6001, 0.9067], ["O", 0.6219, 0.3457, 0.641], ["O", 0.6137, 0.6671, 0.7469], ["O", 0.4689, 0.8166, 0.8433], ["O", 0.8324, 0.4691, 0.6862], ["Al", 0.8636, 0.5093, 0.9449], ["O", 0.5642, 0.4101, 0.7439], ["O", 0.5218, 0.0296, 0.6458], ["N", 0.3407, 0.6811, 0.6492], ["O", 0.2873, 0.1452, 0.958], ["O", 0.7286, 0.9554, 0.8635], ["Al", 0.0204, 0.6511, 0.7405], ["O", 0.1594, 0.3414, 0.6376], ["N", 0.1289, 0.4268, 0.8076], ["O", 0.984, 0.7014, 0.8095], ["O", 0.8157, 0.1882, 0.6381], ["Al", 0.0555, 0.7045, 0.8992], ["Al", 0.258, 0.9403, 0.7732], ["O", 0.7063, 0.2354, 0.7481], ["N", 0.256, 0.2888, 0.9057], ["O", 0.8128, 0.7836, 0.9128], ["O", 0.3888, 0.6411, 0.7929], ["O", 0.8232, 0.7437, 0.7775], ["N", 0.0231, 0.5134, 0.7629], ["O", 0.9134, 0.1275, 0.8206], ["O", 0.536, 0.8686, 0.9038], ["N", 0.3036, 0.134, 0.8545], ["Al", 0.7165, 0.1899, 0.9433], ["O", 0.5942, 0.6375, 0.8083], ["N", 0.0193, 0.5246, 0.9597], ["O", 0.1455, 0.2903, 0.9615], ["O", 0.054, 0.0368, 0.7797], ["Zr", 0.2298, 0.1627, 0.8163], ["Al", 0.868, 0.3309, 0.764], ["Al", 0.3571, 0.7567, 0.8145], ["Zr", 0.1847, 0.2263, 0.6706], ["O", 0.5278, 0.3814, 0.8826], ["O", 0.6573, 0.7731, 0.9608], ["Al", 0.8774, 0.9894, 0.845], ["Zr", 0.4324, 0.4725, 0.7128], ["Zr", 0.2655, 0.8083, 0.6767], ["N", 0.3735, 0.1108, 0.7583], ["N", 0.6566, 0.9284, 0.7839], ["N", 0.2165, 0.851, 0.9594], ["N", 0.3565, 0.6831, 0.9573], ["Al", 0.1238, 0.8125, 0.8338], ["O", 0.3145, 0.1912, 0.6414], ["O", 0.8276, 0.5729, 0.7351], ["O", 0.9665, 0.3862, 0.8549], ["N", 0.7814, 0.2219, 0.9063], ["O", 0.3335, 0.0049, 0.6917], ["N", 0.6912, 0.8793, 0.6478], ["O", 0.6823, 0.4659, 0.7932], ["Al", 0.5753, 0.7383, 0.7804], ["O", 0.815, 0.6351, 0.6409], ["O", 0.1528, 0.2494, 0.8465], ["Al", 0.692, 0.3272, 0.8205], ["Zr", 0.5537, 0.0389, 0.7738], ["N", 0.3224, 0.2478, 0.7017], ["Al", 0.8245, 0.8025, 0.9492], ["O", 0.0323, 0.494, 0.6421], ["Al", 0.1854, 0.6638, 0.948], ["O", 0.0945, 0.8169, 0.7587], ["O", 0.4433, 0.4642, 0.9595], ["Al", 0.8956, 0.1188, 0.7168], ["N", 0.6473, 0.2363, 0.8562], ["Al", 0.6493, 0.5103, 0.6541], ["Al", 0.8798, 0.9406, 0.666], ["O", 0.829, 0.648, 0.9606], ["Al", 0.381, 0.1398, 0.7203], ["O", 0.0337, 0.7773, 0.8661], ["Al", 0.6882, 0.424, 0.7136], ["O", 0.8429, 0.1555, 0.9619], ["Zr", 0.6381, 0.0713, 0.8804], ["N", 0.125, 0.8017, 0.6487], ["N", 0.8741, 0.5398, 0.9044], ["O", 0.8089, 0.9511, 0.7332], ["Al", 0.6864, 0.0411, 0.6576], ["O", 0.8319, 0.3245, 0.801], ["O", 0.7197, 0.3431, 0.9588], ["Zr", 0.4616, 0.1705, 0.6642], ["N", 0.373, 0.3419, 0.7976], ["Zr", 0.1491, 0.4209, 0.7649], ["Zr", 0.8734, 0.0386, 0.7778], ["Zr", 0.5598, 0.7508, 0.871], ["Al", 0.2988, 0.3047, 0.9435], ["Al", 0.7081, 0.7842, 0.7171], ["N", 0.1053, 0.7006, 0.7038], ["O", 0.8475, 0.801, 0.6905], ["Zr", 0.9519, 0.6909, 0.6767], ["Al", 0.3973, 0.4383, 0.8859], ["N", 0.5679, 0.2374, 0.7016], ["O", 0.9088, 0.8799, 0.8226], ["O", 0.4057, 0.529, 0.8531], ["Zr", 0.4047, 0.9105, 0.9267], ["Al", 0.9486, 0.8568, 0.8874], ["O", 0.3119, 0.4927, 0.7401], ["O", 0.5519, 0.7092, 0.6961], ["Al", 0.1972, 0.4916, 0.6594]]}, "structure_after_r2scan": {"lattice_angstrom": [[9.567, 5.524, 0.0], [-9.567, 5.524, 0.0], [0.0, 0.0, 46.537]], "sites_fractional": [["Ga", 0.0049, 0.5032, 0.6032], ["Ga", 0.1545, 0.8291, 0.6083], ["Ga", 0.0006, 0.0042, 0.6024], ["Ga", 0.1651, 0.3362, 0.5992], ["Ga", 0.3319, 0.6742, 0.6069], ["Ga", 0.3265, 0.1729, 0.6021], ["Ga", 0.4995, 0.5123, 0.6014], ["Ga", 0.6751, 0.8453, 0.6056], ["Ga", 0.4989, 0.0033, 0.6029], ["Ga", 0.6608, 0.3366, 0.6016], ["Ga", 0.832, 0.6674, 0.6023], ["Ga", 0.8342, 0.1749, 0.5992], ["N", 0.1681, 0.6733, 0.5903], ["N", 0.3278, 0.0007, 0.5921], ["N", 0.1636, 0.1684, 0.5873], ["N", 0.3329, 0.5096, 0.589], ["N", 0.502, 0.8375, 0.591], ["N", 0.4953, 0.3405, 0.5887], ["N", 0.6705, 0.6772, 0.5889], ["N", 0.8349, 0.0066, 0.5886], ["N", 0.6608, 0.1704, 0.5883], ["N", 0.8339, 0.4997, 0.5896], ["N", 0.9978, 0.8345, 0.5897], ["N", 0.9997, 0.3386, 0.587], ["Ga", 0.1678, 0.6683, 0.5483], ["Ga", 0.3315, 0.9988, 0.5485], ["Ga", 0.166, 0.1663, 0.5462], ["Ga", 0.3339, 0.5026, 0.5472], ["Ga", 0.5002, 0.8329, 0.5483], ["Ga", 0.4991, 0.3343, 0.5469], ["Ga", 0.6679, 0.6691, 0.5472], ["Ga", 0.8332, 0.9996, 0.547], ["Ga", 0.6651, 0.1668, 0.5466], ["Ga", 0.8341, 0.5, 0.5473], ["Ga", 0.0006, 0.8333, 0.5477], ["Ga", 0.0, 0.3346, 0.546], ["N", 0.0, 0.5, 0.5333], ["N", 0.1667, 0.8333, 0.5333], ["N", 0.0, 0.0, 0.5333], ["N", 0.1667, 0.3333, 0.5333], ["N", 0.3333, 0.6667, 0.5333], ["N", 0.3333, 0.1667, 0.5333], ["N", 0.5, 0.5, 0.5333], ["N", 0.6667, 0.8333, 0.5333], ["N", 0.5, 0.0, 0.5333], ["N", 0.6667, 0.3333, 0.5333], ["N", 0.8333, 0.6667, 0.5333], ["N", 0.8333, 0.1667, 0.5333], ["Ga", 0.0, 0.5, 0.4913], ["Ga", 0.1667, 0.8333, 0.4913], ["Ga", 0.0, 0.0, 0.4913], ["Ga", 0.1667, 0.3333, 0.4913], ["Ga", 0.3333, 0.6667, 0.4913], ["Ga", 0.3333, 0.1667, 0.4913], ["Ga", 0.5, 0.5, 0.4913], ["Ga", 0.6667, 0.8333, 0.4913], ["Ga", 0.5, 0.0, 0.4913], ["Ga", 0.6667, 0.3333, 0.4913], ["Ga", 0.8333, 0.6667, 0.4913], ["Ga", 0.8333, 0.1667, 0.4913], ["N", 0.1667, 0.6667, 0.4775], ["N", 0.3333, 1.0, 0.4775], ["N", 0.1667, 0.1667, 0.4775], ["N", 0.3333, 0.5, 0.4775], ["N", 0.5, 0.8333, 0.4775], ["N", 0.5, 0.3333, 0.4775], ["N", 0.6667, 0.6667, 0.4775], ["N", 0.8333, 1.0, 0.4775], ["N", 0.6667, 0.1667, 0.4775], ["N", 0.8333, 0.5, 0.4775], ["N", 0.0, 0.8333, 0.4775], ["N", 1.0, 0.3333, 0.4775], ["Ga", 0.1667, 0.6667, 0.4355], ["Ga", 0.3333, 1.0, 0.4355], ["Ga", 0.1667, 0.1667, 0.4355], ["Ga", 0.3333, 0.5, 0.4355], ["Ga", 0.5, 0.8333, 0.4355], ["Ga", 0.5, 0.3333, 0.4355], ["Ga", 0.6667, 0.6667, 0.4355], ["Ga", 0.8333, 1.0, 0.4355], ["Ga", 0.6667, 0.1667, 0.4355], ["Ga", 0.8333, 0.5, 0.4355], ["Ga", 0.0, 0.8333, 0.4355], ["Ga", 1.0, 0.3333, 0.4355], ["N", 0.0, 0.5, 0.4217], ["N", 0.1667, 0.8333, 0.4217], ["N", 0.0, 0.0, 0.4217], ["N", 0.1667, 0.3333, 0.4217], ["N", 0.3333, 0.6667, 0.4217], ["N", 0.3333, 0.1667, 0.4217], ["N", 0.5, 0.5, 0.4217], ["N", 0.6667, 0.8333, 0.4217], ["N", 0.5, 0.0, 0.4217], ["N", 0.6667, 0.3333, 0.4217], ["N", 0.8333, 0.6667, 0.4217], ["N", 0.8333, 0.1667, 0.4217], ["Ga", 0.0, 0.5, 0.3797], ["Ga", 0.1667, 0.8333, 0.3797], ["Ga", 0.0, 0.0, 0.3797], ["Ga", 0.1667, 0.3333, 0.3797], ["Ga", 0.3333, 0.6667, 0.3797], ["Ga", 0.3333, 0.1667, 0.3797], ["Ga", 0.5, 0.5, 0.3797], ["Ga", 0.6667, 0.8333, 0.3797], ["Ga", 0.5, 0.0, 0.3797], ["Ga", 0.6667, 0.3333, 0.3797], ["Ga", 0.8333, 0.6667, 0.3797], ["Ga", 0.8333, 0.1667, 0.3797], ["N", 0.1667, 0.6667, 0.3659], ["N", 0.3333, 1.0, 0.3659], ["N", 0.1667, 0.1667, 0.3659], ["N", 0.3333, 0.5, 0.3659], ["N", 0.5, 0.8333, 0.3659], ["N", 0.5, 0.3333, 0.3659], ["N", 0.6667, 0.6667, 0.3659], ["N", 0.8333, 1.0, 0.3659], ["N", 0.6667, 0.1667, 0.3659], ["N", 0.8333, 0.5, 0.3659], ["N", 0.0, 0.8333, 0.3659], ["N", 1.0, 0.3333, 0.3659], ["H", 0.3333, 1.0, 0.344], ["H", 0.1667, 0.1667, 0.344], ["H", 0.3333, 0.5, 0.344], ["H", 0.5, 0.8333, 0.344], ["H", 0.6667, 0.6667, 0.344], ["H", 0.6667, 0.1667, 0.344], ["H", 0.8333, 0.5, 0.344], ["H", 0.0, 0.8333, 0.344], ["H", 1.0, 0.3333, 0.344], ["Ga", 0.0055, 0.4998, 0.999], ["Ga", 0.177, 0.8301, 0.9989], ["Ga", 0.9987, 0.9919, 0.001], ["Ga", 0.1647, 0.3291, 0.0017], ["Ga", 0.3375, 0.6661, 0.9979], ["Ga", 0.3283, 0.1568, 0.9987], ["Ga", 0.493, 0.4891, 0.9993], ["Ga", 0.6611, 0.8219, 0.0005], ["Ga", 0.5058, 0.0008, 0.9978], ["Ga", 0.6724, 0.3312, 0.9991], ["Ga", 0.834, 0.6569, 0.0019], ["Ga", 0.8338, 0.162, 0.0025], ["N", 0.1727, 0.6646, 0.0145], ["N", 0.3409, 0.001, 0.0135], ["N", 0.1655, 0.1607, 0.0144], ["N", 0.332, 0.4961, 0.0139], ["N", 0.5029, 0.8343, 0.0132], ["N", 0.4997, 0.3252, 0.0114], ["N", 0.663, 0.6553, 0.014], ["N", 0.8301, 0.991, 0.0139], ["N", 0.6688, 0.1651, 0.0137], ["N", 0.8346, 0.4935, 0.0146], ["N", 0.0032, 0.8273, 0.0135], ["N", 0.9998, 0.3297, 0.0144], ["Ga", 0.1678, 0.6667, 0.0555], ["Ga", 0.3346, 0.0003, 0.0553], ["Ga", 0.1669, 0.166, 0.056], ["Ga", 0.3332, 0.5006, 0.0556], ["Ga", 0.4997, 0.8337, 0.0552], ["Ga", 0.4999, 0.3321, 0.0548], ["Ga", 0.6659, 0.6649, 0.0558], ["Ga", 0.8327, 0.9984, 0.056], ["Ga", 0.666, 0.1662, 0.0557], ["Ga", 0.8338, 0.4989, 0.056], ["Ga", 0.0012, 0.8325, 0.0556], ["Ga", 0.0004, 0.3341, 0.056], ["N", 0.0, 0.5, 0.0696], ["N", 0.1667, 0.8333, 0.0696], ["N", 0.0, 0.0, 0.0696], ["N", 0.1667, 0.3333, 0.0696], ["N", 0.3333, 0.6667, 0.0696], ["N", 0.3333, 0.1667, 0.0696], ["N", 0.5, 0.5, 0.0696], ["N", 0.6667, 0.8333, 0.0696], ["N", 0.5, 0.0, 0.0696], ["N", 0.6667, 0.3333, 0.0696], ["N", 0.8333, 0.6667, 0.0696], ["N", 0.8333, 0.1667, 0.0696], ["Ga", 0.0, 0.5, 0.1116], ["Ga", 0.1667, 0.8333, 0.1116], ["Ga", 0.0, 0.0, 0.1116], ["Ga", 0.1667, 0.3333, 0.1116], ["Ga", 0.3333, 0.6667, 0.1116], ["Ga", 0.3333, 0.1667, 0.1116], ["Ga", 0.5, 0.5, 0.1116], ["Ga", 0.6667, 0.8333, 0.1116], ["Ga", 0.5, 0.0, 0.1116], ["Ga", 0.6667, 0.3333, 0.1116], ["Ga", 0.8333, 0.6667, 0.1116], ["Ga", 0.8333, 0.1667, 0.1116], ["N", 0.1667, 0.6667, 0.1254], ["N", 0.3333, 1.0, 0.1254], ["N", 0.1667, 0.1667, 0.1254], ["N", 0.3333, 0.5, 0.1254], ["N", 0.5, 0.8333, 0.1254], ["N", 0.5, 0.3333, 0.1254], ["N", 0.6667, 0.6667, 0.1254], ["N", 0.8333, 1.0, 0.1254], ["N", 0.6667, 0.1667, 0.1254], ["N", 0.8333, 0.5, 0.1254], ["N", 0.0, 0.8333, 0.1254], ["N", 1.0, 0.3333, 0.1254], ["Ga", 0.1667, 0.6667, 0.1674], ["Ga", 0.3333, 1.0, 0.1674], ["Ga", 0.1667, 0.1667, 0.1674], ["Ga", 0.3333, 0.5, 0.1674], ["Ga", 0.5, 0.8333, 0.1674], ["Ga", 0.5, 0.3333, 0.1674], ["Ga", 0.6667, 0.6667, 0.1674], ["Ga", 0.8333, 1.0, 0.1674], ["Ga", 0.6667, 0.1667, 0.1674], ["Ga", 0.8333, 0.5, 0.1674], ["Ga", 0.0, 0.8333, 0.1674], ["Ga", 1.0, 0.3333, 0.1674], ["N", 0.0, 0.5, 0.1812], ["N", 0.1667, 0.8333, 0.1812], ["N", 0.0, 0.0, 0.1812], ["N", 0.1667, 0.3333, 0.1812], ["N", 0.3333, 0.6667, 0.1812], ["N", 0.3333, 0.1667, 0.1812], ["N", 0.5, 0.5, 0.1812], ["N", 0.6667, 0.8333, 0.1812], ["N", 0.5, 0.0, 0.1812], ["N", 0.6667, 0.3333, 0.1812], ["N", 0.8333, 0.6667, 0.1812], ["N", 0.8333, 0.1667, 0.1812], ["Ga", 0.0, 0.5, 0.2232], ["Ga", 0.1667, 0.8333, 0.2232], ["Ga", 0.0, 0.0, 0.2232], ["Ga", 0.1667, 0.3333, 0.2232], ["Ga", 0.3333, 0.6667, 0.2232], ["Ga", 0.3333, 0.1667, 0.2232], ["Ga", 0.5, 0.5, 0.2232], ["Ga", 0.6667, 0.8333, 0.2232], ["Ga", 0.5, 0.0, 0.2232], ["Ga", 0.6667, 0.3333, 0.2232], ["Ga", 0.8333, 0.6667, 0.2232], ["Ga", 0.8333, 0.1667, 0.2232], ["N", 0.1667, 0.6667, 0.237], ["N", 0.3333, 1.0, 0.237], ["N", 0.1667, 0.1667, 0.237], ["N", 0.3333, 0.5, 0.237], ["N", 0.5, 0.8333, 0.237], ["N", 0.5, 0.3333, 0.237], ["N", 0.6667, 0.6667, 0.237], ["N", 0.8333, 1.0, 0.237], ["N", 0.6667, 0.1667, 0.237], ["N", 0.8333, 0.5, 0.237], ["N", 0.0, 0.8333, 0.237], ["N", 1.0, 0.3333, 0.237], ["H", 0.3333, 1.0, 0.2589], ["H", 0.1667, 0.1667, 0.2589], ["H", 0.3333, 0.5, 0.2589], ["H", 0.5, 0.8333, 0.2589], ["H", 0.6667, 0.6667, 0.2589], ["H", 0.6667, 0.1667, 0.2589], ["H", 0.8333, 0.5, 0.2589], ["H", 0.0, 0.8333, 0.2589], ["H", 1.0, 0.3333, 0.2589], ["Al", 0.706, 0.5733, 0.7625], ["Al", 0.4068, 0.5, 0.8157], ["Al", 0.475, 0.28, 0.7754], ["O", 0.8127, 0.4854, 0.8419], ["Al", 0.6458, 0.1484, 0.7166], ["N", 0.7622, 0.1286, 0.6921], ["O", 0.1813, 0.9413, 0.8081], ["O", 0.185, 0.6916, 0.8308], ["O", 0.319, 0.4512, 0.6788], ["O", 0.5517, 0.0406, 0.958], ["N", 0.9788, 0.9744, 0.9586], ["O", 0.9842, 0.0843, 0.6902], ["Zr", 0.6825, 0.5639, 0.896], ["Al", 0.1425, 0.9587, 0.9458], ["Al", 0.4642, 0.1935, 0.8718], ["Al", 0.1704, 0.1521, 0.8769], ["Al", 0.4804, 0.6352, 0.9434], ["O", 0.2022, 0.7092, 0.9104], ["O", 0.5345, 0.5591, 0.6408], ["O", 0.3546, 0.8617, 0.7874], ["Zr", 0.9993, 0.5111, 0.8149], ["N", 0.7314, 0.6968, 0.864], ["Al", 0.0278, 0.2894, 0.8351], ["N", 0.4491, 0.0592, 0.8991], ["Al", 0.984, 0.1425, 0.9503], ["O", 0.9874, 0.0135, 0.8756], ["Zr", 0.8951, 0.3367, 0.6709], ["O", 0.0677, 0.3711, 0.6879], ["Al", 0.9939, 0.8515, 0.7885], ["O", 0.5546, 0.0039, 0.7374], ["O", 0.0643, 0.8656, 0.9137], ["N", 0.9425, 0.219, 0.7524], ["Zr", 0.7772, 0.6473, 0.8238], ["O", 0.6224, 0.5025, 0.6925], ["Al", 0.5167, 0.6956, 0.6602], ["Al", 0.8183, 0.3677, 0.8766], ["O", 0.5558, 0.2002, 0.7964], ["O", 0.0095, 0.0105, 0.6414], ["N", 0.5058, 0.5912, 0.9068], ["O", 0.6188, 0.3385, 0.6413], ["O", 0.6092, 0.661, 0.748], ["O", 0.4601, 0.8089, 0.8436], ["O", 0.8286, 0.4646, 0.6853], ["Al", 0.8587, 0.5058, 0.9447], ["O", 0.5608, 0.4044, 0.7456], ["O", 0.5209, 0.0246, 0.645], ["N", 0.3388, 0.6749, 0.6492], ["O", 0.2815, 0.1399, 0.9582], ["O", 0.7207, 0.9489, 0.8632], ["Al", 0.0167, 0.6499, 0.741], ["O", 0.1607, 0.3365, 0.6378], ["N", 0.1249, 0.4189, 0.8078], ["O", 0.9803, 0.6963, 0.8094], ["O", 0.8135, 0.1849, 0.6381], ["Al", 0.0487, 0.7005, 0.8992], ["Al", 0.2513, 0.9329, 0.7733], ["O", 0.7451, 0.3045, 0.7371], ["N", 0.2459, 0.2784, 0.906], ["O", 0.7998, 0.7755, 0.9134], ["O", 0.3854, 0.6316, 0.7935], ["O", 0.8166, 0.743, 0.7788], ["N", 0.0285, 0.5175, 0.7638], ["O", 0.9065, 0.1219, 0.8208], ["O", 0.531, 0.8628, 0.9038], ["N", 0.2918, 0.1209, 0.8547], ["Al", 0.7126, 0.1875, 0.9427], ["O", 0.5902, 0.6303, 0.8102], ["N", 0.0149, 0.5222, 0.9597], ["O", 0.1406, 0.286, 0.9617], ["O", 0.0489, 0.0334, 0.7806], ["Zr", 0.2208, 0.1545, 0.8168], ["Al", 0.8703, 0.338, 0.7624], ["Al", 0.3477, 0.742, 0.8151], ["Zr", 0.1804, 0.2207, 0.6717], ["O", 0.5187, 0.3734, 0.8824], ["O", 0.6508, 0.7679, 0.9612], ["Al", 0.8716, 0.9848, 0.8451], ["Zr", 0.43, 0.463, 0.7136], ["Zr", 0.2551, 0.7971, 0.6759], ["N", 0.3644, 0.1005, 0.758], ["N", 0.6531, 0.9192, 0.7871], ["N", 0.2127, 0.8482, 0.9591], ["N", 0.3513, 0.679, 0.9573], ["Al", 0.1193, 0.8062, 0.8341], ["O", 0.3108, 0.1834, 0.6422], ["O", 0.8283, 0.5821, 0.7348], ["O", 0.9608, 0.3782, 0.8547], ["N", 0.7733, 0.2193, 0.9057], ["O", 0.3308, 0.9929, 0.6919], ["N", 0.6884, 0.8744, 0.648], ["O", 0.6907, 0.4709, 0.7946], ["Al", 0.5737, 0.7297, 0.7818], ["O", 0.8099, 0.6302, 0.6416], ["O", 0.1448, 0.2402, 0.8472], ["Al", 0.6893, 0.3276, 0.8193], ["Zr", 0.5461, 0.023, 0.7783], ["N", 0.3122, 0.24, 0.7032], ["Al", 0.8181, 0.7975, 0.9493], ["O", 0.033, 0.4863, 0.6421], ["Al", 0.1807, 0.6609, 0.9478], ["O", 0.0878, 0.8142, 0.7589], ["O", 0.4376, 0.459, 0.9597], ["Al", 0.8879, 0.1115, 0.7172], ["N", 0.6376, 0.2284, 0.8545], ["Al", 0.6462, 0.5018, 0.6557], ["Al", 0.8756, 0.9357, 0.6664], ["O", 0.8246, 0.6444, 0.9611], ["Al", 0.3706, 0.1287, 0.7199], ["O", 0.0273, 0.7704, 0.866], ["Al", 0.69, 0.4135, 0.7158], ["O", 0.8403, 0.1546, 0.9615], ["Zr", 0.6316, 0.0678, 0.8797], ["N", 0.115, 0.7922, 0.6487], ["N", 0.8665, 0.5357, 0.9045], ["O", 0.8028, 0.9444, 0.734], ["Al", 0.6843, 0.0371, 0.6575], ["O", 0.8258, 0.3205, 0.7991], ["O", 0.7157, 0.3398, 0.9589], ["Zr", 0.4582, 0.1593, 0.6638], ["N", 0.3699, 0.332, 0.7989], ["Zr", 0.1461, 0.4174, 0.7653], ["Zr", 0.8671, 0.0324, 0.778], ["Zr", 0.5538, 0.7452, 0.8712], ["Al", 0.2934, 0.2993, 0.9435], ["Al", 0.7037, 0.7767, 0.718], ["N", 0.0997, 0.694, 0.7039], ["O", 0.8413, 0.7968, 0.6911], ["Zr", 0.9416, 0.6832, 0.6784], ["Al", 0.3869, 0.429, 0.886], ["N", 0.5535, 0.2289, 0.7011], ["O", 0.9083, 0.8761, 0.8238], ["O", 0.3988, 0.5216, 0.8535], ["Zr", 0.4006, 0.9065, 0.9262], ["Al", 0.9302, 0.8417, 0.8865], ["O", 0.3124, 0.4824, 0.7417], ["O", 0.5489, 0.7032, 0.6969], ["Al", 0.1967, 0.4853, 0.6596]]}, "definitions": "The barrier for holes is the channel's valence edge less the insulator's, and that for electrons is the insulator's conduction edge less the channel's. By our own rule, the glass's valence edge passes over one filled level for every 20 anions, which in oxides usually puts it 0.2 to 0.7 eV under the highest, and with nitrogen can put it further. Its conduction edge passes over up to as many empty levels that are spread over fewer than ten atoms.", "run_times": ["r²SCAN and HSE06 on the channel's crystal (4 atoms): 11 s on 16 vCPUs (Intel Xeon).", "melt, quench and vibrations of the glass with PET-MAD, 6 runs (122 atoms): 2,554 to 2,665 s each on 4 vCPUs (AMD EPYC).", "r²SCAN relaxation of the glass in the DFT code, 6 runs (122 atoms): 115 to 336 s each on 16 vCPUs (AMD EPYC, Intel Xeon).", "levels of the glass in the DFT code, once with HSE06 and twice with dielectric-dependent PBE0, 6 runs (122 atoms): 195 to 319 s each on 16 vCPUs (AMD EPYC, Intel Xeon).", "melt and quench of the insulator on the channel with PET-MAD, 10 runs (305 atoms): 1,423 to 2,037 s each on 16 vCPUs (AMD EPYC).", "r²SCAN relaxation of the stack in the DFT code, 10 runs (395 atoms): 333 to 900 s each on 16 vCPUs (AMD EPYC, Intel Xeon)."]}